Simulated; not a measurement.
{"formula": "Na2HgPdF6", "space_group": "P1", "property": "spin–orbit splittings at the band edges", "method": {"name": "r²SCAN with spin–orbit coupling", "program": "dft", "known_error": "In our tests on 11 semiconductors with no atom heavier than tellurium, r²SCAN's split-off energies were typically 5% under the measured ones (in Carrier and Wei, arXiv:cond-mat/0403409), while its gaps are usually too narrow, and its spin splittings have had only one test against measurement (Sakano et al., arXiv:1205.3005)."}, "notes": ["The bands, and so the gap, were made self-consistent with spin–orbit coupling, with no atom moved.", "Coordinates of k are in the reciprocal axes of the conventional cell.", "The remaining notes are on the crystal's structure and ground state.", "In our tests on compounds of Rh, Ir, Pd, Pt or Au with oxygen or a halogen, the gap in r²SCAN was typically 30 to 50% narrower than HSE06's, which may itself be too wide."], "caution": "The crystal's structure or ground state is in some doubt; see the notes after the results.", "structure": {"cell": {"a": 3.889, "b": 6.712, "c": 6.786, "alpha": 58.03, "beta": 74.56, "gamma": 81.89}, "sites": [["Na", "1a", 0, 0, 0], ["Na", "1a", 0.3791, 0.4335, 0.0823], ["Hg", "1a", 0.7613, -0.0234, 0.5673], ["Pd", "1a", 0.2555, 0.4845, 0.5981], ["F", "1a", 0.2235, 0.2506, 0.5075], ["F", "1a", 0.2711, 0.7047, 0.7047], ["F", "1a", 0.5076, 0.2492, 0.8442], ["F", "1a", 0.6199, 0.7973, 0.9426], ["F", "1a", 0.8719, 0.2134, 0.1977], ["F", "1a", 0.9803, 0.7219, 0.3719]], "relaxed_in": "r²SCAN", "starting_structure": "a calculated one from the Alexandria database"}, "values": {"r²SCAN_gap_without_the_coupling_eV": 1.8, "r²SCAN_gap_with_the_coupling_eV": 1.74, "valence_top_at": "near k = (0.5, 0.42, 0)", "conduction_bottom_at": "Γ", "valence_spin_splitting_meV": 4, "valence_spin_splitting_coefficient_α_eV_Å": "under 0.05", "conduction_spin_splitting_meV": 0, "conduction_spin_splitting_coefficient_α_eV_Å": "under 0.05"}, "ground_state": {"method": "r²SCAN", "program": "dft", "energy_above_hull_meV_per_atom": 47, "magnetic_order": "none"}, "notes_on_the_results": {"notes": ["Without the coupling, the valence edge at the zone-boundary point k = (0.5, 0.5, 0) has three levels within 449 meV. With it, the second pair of levels there lies 298 meV lower than the first, and the third 603 meV lower. The closest fit to one threefold level has a split-off energy of 339 meV. That doesn't count as a value, since levels so far apart may be unrelated, and fit by chance.", "Without the coupling, the conduction edge isn't a threefold level that lies clear of the other bands, so it gets no split-off energy.", "Spins at the valence edge: the band's two branches lie 3.7 meV apart. The edge lies 0.092 Å⁻¹ from the zone-boundary point k = (0.5, 0.5, 0), where time reversal makes them meet, and under 1 meV higher than the band there. Near that point they have no splitting that is linear in k, or one with a coefficient under 0.05 eV Å. The fit gives about 0.021, which is too small to be resolved here.", "Spins at the conduction edge: the band's two branches lie within 1 meV of each other. Near Γ they have no splitting that is linear in k, or one with a coefficient under 0.05 eV Å. The fit gives about 0.013, which is too small to be resolved here.", "The remaining notes are on the crystal's structure and ground state.", "The crystal's relaxation moved far from the starting structure."]}, "run_times": {"this_property": ["r²SCAN+SOC single point with band energies (10 atoms, 80 k-points, with a search for the band edges over many further k-points): 22 s on 16 vCPUs (Intel Xeon)."]}}